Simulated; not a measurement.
{"material": "amorphous Sc₀.₆Zr₀.₄O₁.₇ on monolayer WSe₂", "family": "amorphous insulators on monolayer channels", "design": {"channel": "WSe2", "host": "Sc", "guest": "Zr", "share": 0.4, "nitrogen": 0}, "what": "one periodic stack of amorphous Sc₀.₆Zr₀.₄O₁.₇ and monolayer WSe₂, with two interfaces", "formula": "Sc28W12Zr19H8O84Se24", "method": "A stack is periodic, with one perfect trigonal prismatic sheet of 12 formula units between the two faces of a film of the insulator. The film was melted and quenched alone by the learned potential PET-MAD, with every mass set to 25 u, and four hydrogens on each face, which extra anions balance (two H₂O in an oxide). Restraints kept it within 21 Å, the anions apart, and each hydrogen on an anion near its face. That potential, with D3's dispersion, laid the sheet on the film and set the stack's height. Then r²SCAN+rVV10 relaxed its atoms for up to about eight steps at Γ, and r²SCAN at one other k-point lined up the sheet and the film's middle by the potentials at their atoms. The insulator's edges are medians over 6 cells of the glass alone, which PET-MAD quenched and r²SCAN relaxed. They are from PBE0 with 1/ε∞ of exact exchange, in one snapshot of PET-MAD's zero-point and 300 K vibrations. The sheet is cut from the 2H crystal, as r²SCAN+rVV10 relaxes that. Its edges are the free sheet's in HSE06, each moved as spin–orbit coupling moves r²SCAN's. The code is our DFT code, but for the crystal, the spin–orbit shifts and the glass's ε∞, which are VASP's.", "check_against_measurements": {"summary": "This method failed its check, against 20 barriers for holes by photoemission on MoS₂ and WS₂ of one or more layers. A change of insulator was 1.31 eV off (root mean square), where 0.5 was allowed and predicting no change gives 1.28. The values were 1.0 eV off, and the worst, one each of TiO₂ and ZnO, 2.5 eV. Three changes of channel on silica were 0.95 eV off, against 0.57. Six conduction edges by internal photoemission were from 0.4 eV too low to 1.4 eV too high. These figures are from before hydrogen was tethered to the anions in the melt. The channel's gap, which the barrier for electrons subtracts, is unchecked, as are the density, the permittivity and the bonds.", "properties": {}}, "caveats": ["The barriers rest on the dipoles of the film's faces, which the potential and the assumed amount of hydrogen set, and the standard errors leave that out. The potential feels no long-range field, and nothing keeps a film unpolarised. So a stack's barriers are for the film's middle, between faces whose own can differ by 2 eV. An insulator that is grown on a sheet may meet it quite differently, and its screening of the sheet's gap isn't included.", "A stack has a gap if r²SCAN gives it over 0.3 eV at its one k-point. The others are averaged in, and the mean is unsound if they are the majority.", "By our own rule, a cell is partly crystallised if its cations' strongest Bragg peak is over half a perfect crystal's. Glassy ones have 0.15 to 0.4 of it, and some lie between.", "The hybrid's gaps of these glasses can miss those of real films by about 2 eV either way. Silica's is 9.9 eV against a measured 8.9 (Afanas'ev and Stesmans, 2000).", "The quick quench leaves defects in some films, such as molecules of water, or silicon with under four anions."], "this_stack": {"electron_barrier_ev": 1.65, "hole_barrier_ev": 2.224, "r2scan_gap_at_one_k_point_ev": 2.212}, "mean_of_all_stacks": {"electron_barrier_ev": 1.567, "hole_barrier_ev": 2.307, "percent_with_a_gap": 100.0}, "partly_crystallised": false, "strongest_bragg_peak_of_the_cations": 0.319, "closest_pair_across_without_hydrogen": {"atoms": "Se–O", "angstrom": 2.8}, "hydrogens_on_no_anion": 0, "oxygens_with_two_or_more_hydrogens": 2, "quench_ps": 14.1, "structure_from_learned_potential": {"lattice_angstrom": [[11.424, 0.0, 0.0], [-5.712, 9.894, 0.0], [0.0, 0.0, 23.146]], "sites_fractional": [["W", 0.1707, 0.7221, 0.0705], ["Se", 0.8355, 0.391, 0.0009], ["Se", 0.8355, 0.3877, 0.1433], ["W", 0.3365, 0.0553, 0.0706], ["Se", 0.002, 0.7205, 0.9994], ["Se", 0.0064, 0.7235, 0.1432], ["W", 0.1703, 0.2224, 0.0716], ["Se", 0.8376, 0.8877, 0.9986], ["Se", 0.8357, 0.8879, 0.1403], ["W", 0.3361, 0.5554, 0.0695], ["Se", 0.005, 0.2223, 0.9996], ["Se", 0.0015, 0.2204, 0.1428], ["W", 0.5028, 0.89, 0.0683], ["Se", 0.1674, 0.5537, 0.9983], ["Se", 0.1697, 0.5542, 0.1418], ["W", 0.502, 0.3883, 0.0708], ["Se", 0.1687, 0.0555, 0.0], ["Se", 0.1704, 0.0553, 0.1432], ["W", 0.6684, 0.721, 0.0696], ["Se", 0.3355, 0.3875, 0.9985], ["Se", 0.3368, 0.3907, 0.1428], ["W", 0.8367, 0.0556, 0.0697], ["Se", 0.5028, 0.7217, 0.9969], ["Se", 0.5025, 0.7253, 0.1395], ["W", 0.669, 0.2218, 0.0708], ["Se", 0.3345, 0.8885, 0.9976], ["Se", 0.3384, 0.8893, 0.1415], ["W", 0.8357, 0.5562, 0.0725], ["Se", 0.5033, 0.2222, 0.9988], ["Se", 0.5024, 0.2216, 0.1425], ["W", 0.004, 0.8883, 0.071], ["Se", 0.6701, 0.5541, 0.999], ["Se", 0.667, 0.5553, 0.1426], ["W", 0.0022, 0.3876, 0.0709], ["Se", 0.672, 0.058, 0.9974], ["Se", 0.669, 0.0537, 0.1413], ["O", 0.6797, 0.7982, 0.3669], ["Sc", 0.2785, 0.6873, 0.7938], ["Sc", 0.0795, 0.7813, 0.4467], ["O", 0.9316, 0.3323, 0.9002], ["O", 0.0363, 0.1725, 0.8148], ["O", 0.8463, 0.4909, 0.8064], ["Sc", 0.8577, 0.9744, 0.3483], ["O", 0.6191, 0.899, 0.6674], ["O", 0.2496, 0.8228, 0.4981], ["Sc", 0.6809, 0.6981, 0.2928], ["Sc", 0.8108, 0.3866, 0.4439], ["O", 0.9539, 0.0211, 0.6375], ["Zr", 0.1474, 0.3488, 0.7682], ["Sc", 0.8221, 0.362, 0.5976], ["O", 0.3691, 0.2386, 0.3901], ["O", 0.1464, 0.4751, 0.4191], ["Sc", 0.6504, 0.819, 0.5948], ["Sc", 0.38, 0.7404, 0.676], ["O", 0.84, 0.9706, 0.7408], ["O", 0.1358, 0.9891, 0.4334], ["Zr", 0.0115, 0.7701, 0.2811], ["O", 0.2157, 0.9425, 0.2829], ["O", 0.0969, 0.8636, 0.6445], ["Zr", 0.3403, 0.5761, 0.2864], ["Sc", 0.0463, 0.6692, 0.6757], ["O", 0.9085, 0.395, 0.3662], ["Sc", 0.773, 0.4229, 0.3141], ["O", 0.4923, 0.4305, 0.6304], ["O", 0.9608, 0.5752, 0.2895], ["O", 0.6936, 0.1486, 0.7102], ["Zr", 0.6505, 0.7794, 0.736], ["O", 0.2706, 0.1745, 0.6703], ["O", 0.0925, 0.9497, 0.7564], ["O", 0.9454, 0.3299, 0.7836], ["Sc", 0.0014, 0.4874, 0.847], ["Sc", 0.5608, 0.2837, 0.5338], ["O", 0.5137, 0.9243, 0.5611], ["O", 0.1626, 0.0737, 0.5446], ["Sc", 0.8522, 0.102, 0.6772], ["O", 0.5224, 0.5723, 0.4547], ["O", 0.4269, 0.942, 0.6974], ["O", 0.8151, 0.9947, 0.8717], ["O", 0.2806, 0.7061, 0.2558], ["O", 0.6756, 0.2423, 0.2763], ["O", 0.8383, 0.7186, 0.2468], ["O", 0.9791, 0.8825, 0.3367], ["Zr", 0.2788, 0.175, 0.4691], ["O", 0.0125, 0.4246, 0.5677], ["O", 0.2999, 0.5462, 0.5119], ["Sc", 0.8009, 0.3518, 0.7406], ["O", 0.1253, 0.4182, 0.3029], ["O", 0.2242, 0.3785, 0.591], ["O", 0.8039, 0.528, 0.588], ["O", 0.7463, 0.7701, 0.6579], ["O", 0.5558, 0.461, 0.8346], ["O", 0.6657, 0.5223, 0.3339], ["Zr", 0.3328, 0.8609, 0.3133], ["O", 0.6534, 0.3057, 0.3827], ["Sc", 0.1287, 0.176, 0.6116], ["O", 0.33, 0.3626, 0.7651], ["Sc", 0.6981, 0.5719, 0.6467], ["O", 0.6469, 0.6415, 0.5613], ["O", 0.9369, 0.5876, 0.4548], ["O", 0.1695, 0.2698, 0.45], ["Zr", 0.8579, 0.1807, 0.8486], ["O", 0.1384, 0.7589, 0.3638], ["O", 0.754, 0.9064, 0.2689], ["O", 0.7568, 0.9193, 0.5247], ["O", 0.3961, 0.4953, 0.356], ["O", 0.4125, 0.337, 0.5178], ["O", 0.1832, 0.7729, 0.7387], ["O", 0.2151, 0.6876, 0.6196], ["Sc", 0.9619, 0.965, 0.4967], ["O", 0.8775, 0.6658, 0.7048], ["Zr", 0.1665, 0.8706, 0.822], ["Zr", 0.5241, 0.0511, 0.7732], ["O", 0.8273, 0.1382, 0.3442], ["O", 0.831, 0.7767, 0.4577], ["Sc", 0.943, 0.8766, 0.6892], ["O", 0.3294, 0.687, 0.3562], ["Sc", 0.1231, 0.456, 0.6415], ["Sc", 0.1689, 0.0496, 0.3472], ["Zr", 0.1072, 0.365, 0.5096], ["Sc", 0.0846, 0.5623, 0.3528], ["O", 0.3696, 0.9088, 0.8201], ["Zr", 0.442, 0.5053, 0.5586], ["Zr", 0.5402, 0.4248, 0.399], ["O", 0.068, 0.1447, 0.3374], ["O", 0.2356, 0.5569, 0.714], ["O", 0.2978, 0.0673, 0.8736], ["Zr", 0.2714, 0.9986, 0.6911], ["Zr", 0.5636, 0.0563, 0.6294], ["O", 0.1874, 0.4991, 0.8259], ["Sc", 0.1918, 0.9162, 0.5624], ["O", 0.7765, 0.7618, 0.7976], ["Zr", 0.4463, 0.3353, 0.7092], ["O", 0.5088, 0.6236, 0.2509], ["Zr", 0.3573, 0.5874, 0.4236], ["O", 0.3568, 0.02, 0.6134], ["O", 0.0336, 0.8913, 0.8696], ["O", 0.5396, 0.9599, 0.2911], ["O", 0.5859, 0.5797, 0.727], ["O", 0.445, 0.6733, 0.6058], ["Sc", 0.8129, 0.6293, 0.5111], ["Sc", 0.6379, 0.1174, 0.355], ["O", 0.4228, 0.1149, 0.495], ["O", 0.1286, 0.6913, 0.8492], ["Sc", 0.7398, 0.5728, 0.7769], ["Zr", 0.9328, 0.9569, 0.8223], ["Sc", 0.3439, 0.7346, 0.5443], ["Zr", 0.7961, 0.117, 0.5081], ["O", 0.9406, 0.4534, 0.675], ["O", 0.4264, 0.9893, 0.3805], ["O", 0.6557, 0.404, 0.7186], ["O", 0.6077, 0.2476, 0.6139], ["O", 0.7722, 0.1373, 0.6015], ["O", 0.9278, 0.2868, 0.4611], ["O", 0.428, 0.1496, 0.7476], ["O", 0.6636, 0.4444, 0.4723], ["Zr", 0.0088, 0.2607, 0.3828], ["Sc", 0.4578, 0.9661, 0.4632], ["O", 0.7355, 0.2742, 0.5182], ["Sc", 0.6644, 0.7862, 0.4507], ["O", 0.4635, 0.777, 0.4641], ["O", 0.006, 0.8057, 0.5275], ["O", 0.0533, 0.2726, 0.6853], ["O", 0.6776, 0.1616, 0.8253], ["O", 0.6544, 0.064, 0.4427], ["O", 0.8984, 0.0482, 0.4339], ["O", 0.4709, 0.7613, 0.7606], ["O", 0.9945, 0.1679, 0.5404], ["H", 0.6862, 0.2009, 0.242], ["H", 0.0645, 0.3825, 0.2704], ["H", 0.5991, 0.9317, 0.2732], ["H", 0.8044, 0.9329, 0.2333], ["H", 0.3772, 0.0723, 0.891], ["H", 0.245, 0.074, 0.9054], ["H", 0.466, 0.4347, 0.8182], ["H", 0.5417, 0.409, 0.8692]]}, "structure_after_r2scan": {"lattice_angstrom": [[11.424, 0.0, 0.0], [-5.712, 9.894, 0.0], [0.0, 0.0, 23.146]], "sites_fractional": [["W", 0.1932, 0.7558, 0.0695], ["Se", 0.8588, 0.4278, 0.9986], ["Se", 0.8579, 0.4222, 0.1424], ["W", 0.3588, 0.0895, 0.0693], ["Se", 0.0246, 0.7552, 0.9985], ["Se", 0.029, 0.7571, 0.1426], ["W", 0.1924, 0.2569, 0.0701], ["Se", 0.8605, 0.9221, 0.9974], ["Se", 0.8585, 0.9232, 0.1401], ["W", 0.3592, 0.5905, 0.0683], ["Se", 0.028, 0.2571, 0.9977], ["Se", 0.0246, 0.2561, 0.1419], ["W", 0.5259, 0.9241, 0.0675], ["Se", 0.1907, 0.5889, 0.9964], ["Se", 0.1929, 0.5882, 0.1409], ["W", 0.5246, 0.4227, 0.0689], ["Se", 0.1904, 0.0896, 0.9985], ["Se", 0.1935, 0.0905, 0.1424], ["W", 0.6911, 0.7559, 0.0689], ["Se", 0.3579, 0.4222, 0.9967], ["Se", 0.3588, 0.4245, 0.1414], ["W", 0.8597, 0.0902, 0.0685], ["Se", 0.526, 0.7567, 0.9955], ["Se", 0.5252, 0.7594, 0.1399], ["W", 0.6921, 0.2573, 0.0689], ["Se", 0.3572, 0.9225, 0.9964], ["Se", 0.361, 0.9233, 0.1412], ["W", 0.8576, 0.5908, 0.0715], ["Se", 0.5251, 0.2562, 0.9966], ["Se", 0.5251, 0.2565, 0.1413], ["W", 0.0262, 0.9226, 0.0704], ["Se", 0.693, 0.5897, 0.9972], ["Se", 0.688, 0.5887, 0.1417], ["W", 0.0248, 0.4228, 0.0693], ["Se", 0.6942, 0.0921, 0.996], ["Se", 0.692, 0.0893, 0.1403], ["O", 0.6856, 0.794, 0.3653], ["Sc", 0.2695, 0.6772, 0.7963], ["Sc", 0.0769, 0.7709, 0.4469], ["O", 0.9148, 0.319, 0.901], ["O", 0.0273, 0.1629, 0.8164], ["O", 0.8328, 0.4761, 0.8071], ["Sc", 0.8612, 0.9719, 0.3491], ["O", 0.6202, 0.8954, 0.6676], ["O", 0.2447, 0.8161, 0.5006], ["Sc", 0.6812, 0.6991, 0.2901], ["Sc", 0.8111, 0.3832, 0.4416], ["O", 0.9434, 0.0076, 0.6375], ["Zr", 0.1373, 0.339, 0.7695], ["Sc", 0.816, 0.3521, 0.5971], ["O", 0.3622, 0.2271, 0.391], ["O", 0.1508, 0.4767, 0.4092], ["Sc", 0.6433, 0.8072, 0.5957], ["Sc", 0.3667, 0.7272, 0.677], ["O", 0.8334, 0.9617, 0.7418], ["O", 0.1354, 0.982, 0.4356], ["Zr", 0.0105, 0.7738, 0.2788], ["O", 0.2173, 0.9379, 0.2858], ["O", 0.0873, 0.8508, 0.6455], ["Zr", 0.3404, 0.5649, 0.2905], ["Sc", 0.0371, 0.6579, 0.6772], ["O", 0.9065, 0.3942, 0.3626], ["Sc", 0.7655, 0.4146, 0.3123], ["O", 0.478, 0.4189, 0.6353], ["O", 0.9455, 0.5785, 0.2897], ["O", 0.6846, 0.1381, 0.7089], ["Zr", 0.6436, 0.7719, 0.7375], ["O", 0.2604, 0.1615, 0.6726], ["O", 0.0818, 0.9352, 0.7576], ["O", 0.9357, 0.3199, 0.7843], ["Sc", 0.9887, 0.4754, 0.8481], ["Sc", 0.561, 0.2807, 0.5314], ["O", 0.5042, 0.9139, 0.5624], ["O", 0.1574, 0.0674, 0.5462], ["Sc", 0.8398, 0.0887, 0.6768], ["O", 0.5261, 0.572, 0.4487], ["O", 0.4176, 0.9278, 0.6954], ["O", 0.8044, 0.9828, 0.872], ["O", 0.2328, 0.6694, 0.2717], ["O", 0.6746, 0.2333, 0.2752], ["O", 0.8447, 0.7375, 0.2422], ["O", 0.9814, 0.8749, 0.3403], ["Zr", 0.2748, 0.169, 0.471], ["O", 0.0071, 0.4163, 0.568], ["O", 0.2936, 0.5362, 0.5115], ["Sc", 0.7877, 0.3374, 0.7412], ["O", 0.121, 0.3973, 0.2993], ["O", 0.2156, 0.3689, 0.5927], ["O", 0.7903, 0.5142, 0.5883], ["O", 0.7362, 0.7567, 0.6598], ["O", 0.5465, 0.4381, 0.8348], ["O", 0.6585, 0.5154, 0.3302], ["Zr", 0.3322, 0.8524, 0.3166], ["O", 0.6497, 0.2981, 0.3811], ["Sc", 0.1193, 0.1656, 0.6136], ["O", 0.318, 0.3478, 0.7674], ["Sc", 0.6871, 0.5578, 0.6483], ["O", 0.6336, 0.6264, 0.5636], ["O", 0.9304, 0.5806, 0.4579], ["O", 0.1665, 0.2656, 0.4503], ["Zr", 0.8469, 0.1686, 0.8488], ["O", 0.1496, 0.7477, 0.3692], ["O", 0.7517, 0.9083, 0.2697], ["O", 0.7499, 0.9125, 0.5271], ["O", 0.3865, 0.4751, 0.3551], ["O", 0.4114, 0.3346, 0.518], ["O", 0.1769, 0.7619, 0.7391], ["O", 0.204, 0.6727, 0.6217], ["Sc", 0.954, 0.9539, 0.4986], ["O", 0.8677, 0.6533, 0.7057], ["Zr", 0.1575, 0.8616, 0.8232], ["Zr", 0.5138, 0.0245, 0.7727], ["O", 0.8276, 0.1349, 0.3463], ["O", 0.8213, 0.7686, 0.4607], ["Sc", 0.9334, 0.8642, 0.6904], ["O", 0.3785, 0.7019, 0.355], ["Sc", 0.1127, 0.4447, 0.6428], ["Sc", 0.1749, 0.0469, 0.3499], ["Zr", 0.1018, 0.3557, 0.5099], ["Sc", 0.0821, 0.5573, 0.3403], ["O", 0.3578, 0.8949, 0.8224], ["Zr", 0.4293, 0.4921, 0.564], ["Zr", 0.5355, 0.4186, 0.3966], ["O", 0.0679, 0.1372, 0.3393], ["O", 0.2278, 0.5452, 0.7165], ["O", 0.2944, 0.0631, 0.8705], ["Zr", 0.2639, 0.9862, 0.6915], ["Zr", 0.5562, 0.0481, 0.6287], ["O", 0.1762, 0.4881, 0.8277], ["Sc", 0.1823, 0.9068, 0.5634], ["O", 0.772, 0.7531, 0.798], ["Zr", 0.4348, 0.3188, 0.7126], ["O", 0.5045, 0.6257, 0.2493], ["Zr", 0.3581, 0.5817, 0.4234], ["O", 0.3478, 0.0112, 0.6139], ["O", 0.0293, 0.8876, 0.8717], ["O", 0.5344, 0.9529, 0.2887], ["O", 0.5759, 0.5719, 0.7308], ["O", 0.4364, 0.6651, 0.608], ["Sc", 0.8047, 0.6199, 0.5114], ["Sc", 0.6353, 0.1103, 0.3543], ["O", 0.4205, 0.1103, 0.4952], ["O", 0.1153, 0.6798, 0.849], ["Sc", 0.7303, 0.5627, 0.778], ["Zr", 0.9258, 0.9485, 0.8236], ["Sc", 0.3368, 0.7246, 0.5443], ["Zr", 0.7937, 0.1107, 0.5069], ["O", 0.9311, 0.4415, 0.6756], ["O", 0.4247, 0.9851, 0.3819], ["O", 0.6466, 0.3948, 0.718], ["O", 0.6007, 0.2386, 0.6118], ["O", 0.7664, 0.1315, 0.6006], ["O", 0.9293, 0.2832, 0.4586], ["O", 0.4214, 0.1311, 0.7481], ["O", 0.6601, 0.4376, 0.4697], ["Zr", 0.0138, 0.2636, 0.3794], ["Sc", 0.453, 0.9587, 0.4646], ["O", 0.7351, 0.2693, 0.516], ["Sc", 0.6621, 0.7891, 0.4488], ["O", 0.4576, 0.7691, 0.4674], ["O", 0.9988, 0.7971, 0.5283], ["O", 0.0438, 0.2607, 0.6858], ["O", 0.6671, 0.1455, 0.8229], ["O", 0.6496, 0.0513, 0.4429], ["O", 0.8866, 0.0311, 0.4361], ["O", 0.4677, 0.7664, 0.7624], ["O", 0.9901, 0.1614, 0.5414], ["H", 0.6803, 0.1867, 0.2416], ["H", 0.0703, 0.3522, 0.2649], ["H", 0.5991, 0.9259, 0.2751], ["H", 0.8015, 0.9377, 0.234], ["H", 0.3704, 0.0612, 0.8881], ["H", 0.2439, 0.0753, 0.9017], ["H", 0.4562, 0.4184, 0.8217], ["H", 0.5341, 0.3719, 0.8636]]}, "definitions": "The barrier for holes is the channel's valence edge less the insulator's, and that for electrons is the insulator's conduction edge less the channel's. By our own rule, the glass's valence edge passes over one filled level for every 20 anions, which in oxides usually puts it 0.2 to 0.7 eV under the highest, and with nitrogen can put it further. Its conduction edge passes over up to as many empty levels that are spread over fewer than ten atoms.", "run_times": ["r²SCAN and HSE06 on the channel in our DFT code, 2 runs (3 to 12 atoms): 24 to 45 s each on 16 vCPUs (AMD EPYC, Intel Xeon).", "melt, quench and vibrations of the glass with PET-MAD, 6 runs (108 atoms): 1,836 to 2,384 s each on 4 vCPUs (AMD EPYC).", "r²SCAN relaxation of the glass in our DFT code, 6 runs (108 atoms): 117 to 609 s each on 16 vCPUs (AMD EPYC, Intel Xeon).", "levels of the glass in our DFT code, once with HSE06 and twice with dielectric-dependent PBE0, 6 runs (108 atoms): 247 to 283 s each on 16 vCPUs (AMD EPYC).", "melt and quench of the film with PET-MAD, 16 runs (139 atoms): 2,027 to 5,339 s each on 4 vCPUs (AMD EPYC).", "relaxation of the sheet on the film with PET-MAD and D3, 16 runs (175 atoms): 503 to 1,194 s each on 4 vCPUs (AMD EPYC).", "r²SCAN+rVV10 relaxation of the stack in our DFT code, 16 runs (175 atoms): 86 to 347 s each on 16 vCPUs (AMD EPYC)."]}